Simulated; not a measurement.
{"material": "amorphous Ho₀.₈Ta₀.₂O₁.₇ on GaN", "family": "amorphous insulators on GaN and silicon carbide", "design": {"channel": "GaN", "host": "Ho", "guest": "Ta", "share": 0.2, "nitrogen": 0}, "what": "one periodic stack of amorphous Ho₀.₈Ta₀.₂O₁.₇ and GaN(0001), with two interfaces", "formula": "Ga120Ho32Ta8H18N120O77", "method": "Quenched from the melt with the learned potential PET-MAD, and partly relaxed in r²SCAN (our DFT code) with the channel's inner planes held. The barriers use this stack's line-up, HSE06 edges for the channel, and dielectric-dependent PBE0 edges for the vibrating glass. The channel is two mirrored halves, whose backs are capped with hydrogen and face each other across a gap.", "check_against_measurements": {"summary": "Barriers for holes were compared with 18 photoemission values from three groups, mostly of simple oxides on GaN. A change of insulator within one group's values was 0.63 eV off, against 1.03 eV for predicting no change, but among the metal oxides alone it was hardly better than predicting no change. Barriers for electrons failed the same check (1.6 eV off, no better than no change), and oxynitrides, the interface's own dipole and the other properties are unchecked.", "properties": {"barrier for holes": {"bar": "missed, with an error in a change of 0.63 eV, where 0.5 was allowed and predicting no change gives 1.03", "least_change_taken_as_resolved": "0.65 eV"}}, "failed": {"barrier for electrons": "an error in a change of 1.63 eV, against a bar of 0.50 and 1.60 for predicting no change"}}, "caveats": ["The learned potential treated Ho as Y. DFT has Ho with its 4f shell in the core, so the edges leave out any 4f levels.", "The hybrid's gaps of these glasses can miss those of real films by about 2 eV either way. Silica's is 9.9 eV against a measured 8.9 (Afanas'ev and Stesmans, 2000), and MgO's barriers on GaN are 2.3 eV for holes and 0.1 for electrons, against a measured 1.2 and 2.8 (Supardan and colleagues, 2019)."], "caution": "Some of these results are doubtful; see the notes after them.", "quench_ps": 13.8, "barriers_ev": {"electrons": 1.365, "holes": 1.343}, "r2scan_gap_at_one_k_point_ev": 2.28, "largest_force_left_ev_angstrom": 0.119, "structure_from_learned_potential": {"lattice_angstrom": [[9.567, 5.524, 0.0], [-9.567, 5.524, 0.0], [0.0, 0.0, 48.238]], "sites_fractional": [["Ga", 0.997, 0.5044, 0.5802], ["Ga", 0.1673, 0.8354, 0.5831], ["Ga", 0.0052, 0.0033, 0.5815], ["Ga", 0.1699, 0.3343, 0.5837], ["Ga", 0.3345, 0.6695, 0.5808], ["Ga", 0.3367, 0.1721, 0.582], ["Ga", 0.501, 0.5049, 0.5844], ["Ga", 0.6708, 0.8377, 0.5821], ["Ga", 0.5027, 0.004, 0.582], ["Ga", 0.6682, 0.3401, 0.5826], ["Ga", 0.8321, 0.6683, 0.5828], ["Ga", 0.8357, 0.1705, 0.5745], ["N", 0.1671, 0.6712, 0.5683], ["N", 0.3348, 0.0026, 0.5691], ["N", 0.1696, 0.1698, 0.5685], ["N", 0.3336, 0.5015, 0.5687], ["N", 0.5036, 0.8379, 0.5685], ["N", 0.5009, 0.3377, 0.5691], ["N", 0.6671, 0.6701, 0.5688], ["N", 0.8387, 0.0042, 0.5681], ["N", 0.6684, 0.1716, 0.5682], ["N", 0.8311, 0.5034, 0.5676], ["N", 0.0009, 0.8343, 0.5688], ["N", 0.0032, 0.3378, 0.5681], ["Ga", 0.1672, 0.6681, 0.5279], ["Ga", 0.3329, 0.0, 0.5284], ["Ga", 0.1674, 0.1675, 0.5282], ["Ga", 0.334, 0.4999, 0.5285], ["Ga", 0.5006, 0.8338, 0.5281], ["Ga", 0.5, 0.3345, 0.5285], ["Ga", 0.6663, 0.6662, 0.5285], ["Ga", 0.8339, 0.9985, 0.5271], ["Ga", 0.665, 0.1675, 0.5272], ["Ga", 0.8325, 0.5006, 0.5278], ["Ga", 0.0, 0.8325, 0.5283], ["Ga", 0.0028, 0.3357, 0.5272], ["N", 0.0, 0.5, 0.5145], ["N", 0.1667, 0.8333, 0.5145], ["N", 0.0, 0.0, 0.5145], ["N", 0.1667, 0.3333, 0.5145], ["N", 0.3333, 0.6667, 0.5145], ["N", 0.3333, 0.1667, 0.5145], ["N", 0.5, 0.5, 0.5145], ["N", 0.6667, 0.8333, 0.5145], ["N", 0.5, 0.0, 0.5145], ["N", 0.6667, 0.3333, 0.5145], ["N", 0.8333, 0.6667, 0.5145], ["N", 0.8333, 0.1667, 0.5145], ["Ga", 0.0, 0.5, 0.474], ["Ga", 0.1667, 0.8333, 0.474], ["Ga", 0.0, 0.0, 0.474], ["Ga", 0.1667, 0.3333, 0.474], ["Ga", 0.3333, 0.6667, 0.474], ["Ga", 0.3333, 0.1667, 0.474], ["Ga", 0.5, 0.5, 0.474], ["Ga", 0.6667, 0.8333, 0.474], ["Ga", 0.5, 0.0, 0.474], ["Ga", 0.6667, 0.3333, 0.474], ["Ga", 0.8333, 0.6667, 0.474], ["Ga", 0.8333, 0.1667, 0.474], ["N", 0.1667, 0.6667, 0.4607], ["N", 0.3333, 1.0, 0.4607], ["N", 0.1667, 0.1667, 0.4607], ["N", 0.3333, 0.5, 0.4607], ["N", 0.5, 0.8333, 0.4607], ["N", 0.5, 0.3333, 0.4607], ["N", 0.6667, 0.6667, 0.4607], ["N", 0.8333, 1.0, 0.4607], ["N", 0.6667, 0.1667, 0.4607], ["N", 0.8333, 0.5, 0.4607], ["N", 0.0, 0.8333, 0.4607], ["N", 1.0, 0.3333, 0.4607], ["Ga", 0.1667, 0.6667, 0.4201], ["Ga", 0.3333, 1.0, 0.4201], ["Ga", 0.1667, 0.1667, 0.4201], ["Ga", 0.3333, 0.5, 0.4201], ["Ga", 0.5, 0.8333, 0.4201], ["Ga", 0.5, 0.3333, 0.4201], ["Ga", 0.6667, 0.6667, 0.4201], ["Ga", 0.8333, 1.0, 0.4201], ["Ga", 0.6667, 0.1667, 0.4201], ["Ga", 0.8333, 0.5, 0.4201], ["Ga", 0.0, 0.8333, 0.4201], ["Ga", 1.0, 0.3333, 0.4201], ["N", 0.0, 0.5, 0.4069], ["N", 0.1667, 0.8333, 0.4069], ["N", 0.0, 0.0, 0.4069], ["N", 0.1667, 0.3333, 0.4069], ["N", 0.3333, 0.6667, 0.4069], ["N", 0.3333, 0.1667, 0.4069], ["N", 0.5, 0.5, 0.4069], ["N", 0.6667, 0.8333, 0.4069], ["N", 0.5, 0.0, 0.4069], ["N", 0.6667, 0.3333, 0.4069], ["N", 0.8333, 0.6667, 0.4069], ["N", 0.8333, 0.1667, 0.4069], ["Ga", 0.0, 0.5, 0.3663], ["Ga", 0.1667, 0.8333, 0.3663], ["Ga", 0.0, 0.0, 0.3663], ["Ga", 0.1667, 0.3333, 0.3663], ["Ga", 0.3333, 0.6667, 0.3663], ["Ga", 0.3333, 0.1667, 0.3663], ["Ga", 0.5, 0.5, 0.3663], ["Ga", 0.6667, 0.8333, 0.3663], ["Ga", 0.5, 0.0, 0.3663], ["Ga", 0.6667, 0.3333, 0.3663], ["Ga", 0.8333, 0.6667, 0.3663], ["Ga", 0.8333, 0.1667, 0.3663], ["N", 0.1667, 0.6667, 0.353], ["N", 0.3333, 1.0, 0.353], ["N", 0.1667, 0.1667, 0.353], ["N", 0.3333, 0.5, 0.353], ["N", 0.5, 0.8333, 0.353], ["N", 0.5, 0.3333, 0.353], ["N", 0.6667, 0.6667, 0.353], ["N", 0.8333, 1.0, 0.353], ["N", 0.6667, 0.1667, 0.353], ["N", 0.8333, 0.5, 0.353], ["N", 0.0, 0.8333, 0.353], ["N", 1.0, 0.3333, 0.353], ["H", 0.3333, 1.0, 0.3319], ["H", 0.1667, 0.1667, 0.3319], ["H", 0.3333, 0.5, 0.3319], ["H", 0.5, 0.8333, 0.3319], ["H", 0.6667, 0.6667, 0.3319], ["H", 0.6667, 0.1667, 0.3319], ["H", 0.8333, 0.5, 0.3319], ["H", 0.0, 0.8333, 0.3319], ["H", 1.0, 0.3333, 0.3319], ["Ga", 0.0092, 0.5015, 0.0], ["Ga", 0.165, 0.8348, 0.9979], ["Ga", 0.0026, 0.0048, 0.9983], ["Ga", 0.1745, 0.3357, 0.0003], ["Ga", 0.3408, 0.6792, 0.0016], ["Ga", 0.3349, 0.1648, 0.9995], ["Ga", 0.5035, 0.5, 0.0004], ["Ga", 0.6685, 0.8298, 0.9982], ["Ga", 0.5064, 0.0024, 0.0008], ["Ga", 0.6705, 0.3354, 0.0075], ["Ga", 0.8369, 0.6705, 0.0017], ["Ga", 0.8371, 0.1678, 0.9996], ["N", 0.1691, 0.6723, 0.0138], ["N", 0.3349, 0.999, 0.0124], ["N", 0.1718, 0.169, 0.0135], ["N", 0.3387, 0.5063, 0.013], ["N", 0.5097, 0.8387, 0.0144], ["N", 0.501, 0.3317, 0.014], ["N", 0.6675, 0.6654, 0.0138], ["N", 0.8334, 0.9988, 0.0126], ["N", 0.6726, 0.1701, 0.0143], ["N", 0.8399, 0.5015, 0.0137], ["N", 0.0036, 0.839, 0.0132], ["N", 0.0053, 0.3331, 0.0131], ["Ga", 0.1672, 0.6683, 0.0538], ["Ga", 0.3328, 0.9992, 0.0532], ["Ga", 0.1667, 0.1665, 0.0536], ["Ga", 0.3337, 0.5009, 0.0536], ["Ga", 0.502, 0.8339, 0.0541], ["Ga", 0.4981, 0.3328, 0.0547], ["Ga", 0.6665, 0.6672, 0.0539], ["Ga", 0.8332, 0.999, 0.053], ["Ga", 0.6676, 0.1652, 0.0548], ["Ga", 0.8361, 0.5019, 0.0547], ["Ga", 0.0018, 0.8354, 0.0535], ["Ga", 0.0007, 0.333, 0.0536], ["N", 0.0, 0.5, 0.0671], ["N", 0.1667, 0.8333, 0.0671], ["N", 0.0, 0.0, 0.0671], ["N", 0.1667, 0.3333, 0.0671], ["N", 0.3333, 0.6667, 0.0671], ["N", 0.3333, 0.1667, 0.0671], ["N", 0.5, 0.5, 0.0671], ["N", 0.6667, 0.8333, 0.0671], ["N", 0.5, 0.0, 0.0671], ["N", 0.6667, 0.3333, 0.0671], ["N", 0.8333, 0.6667, 0.0671], ["N", 0.8333, 0.1667, 0.0671], ["Ga", 0.0, 0.5, 0.1077], ["Ga", 0.1667, 0.8333, 0.1077], ["Ga", 0.0, 0.0, 0.1077], ["Ga", 0.1667, 0.3333, 0.1077], ["Ga", 0.3333, 0.6667, 0.1077], ["Ga", 0.3333, 0.1667, 0.1077], ["Ga", 0.5, 0.5, 0.1077], ["Ga", 0.6667, 0.8333, 0.1077], ["Ga", 0.5, 0.0, 0.1077], ["Ga", 0.6667, 0.3333, 0.1077], ["Ga", 0.8333, 0.6667, 0.1077], ["Ga", 0.8333, 0.1667, 0.1077], ["N", 0.1667, 0.6667, 0.121], ["N", 0.3333, 1.0, 0.121], ["N", 0.1667, 0.1667, 0.121], ["N", 0.3333, 0.5, 0.121], ["N", 0.5, 0.8333, 0.121], ["N", 0.5, 0.3333, 0.121], ["N", 0.6667, 0.6667, 0.121], ["N", 0.8333, 1.0, 0.121], ["N", 0.6667, 0.1667, 0.121], ["N", 0.8333, 0.5, 0.121], ["N", 0.0, 0.8333, 0.121], ["N", 1.0, 0.3333, 0.121], ["Ga", 0.1667, 0.6667, 0.1615], ["Ga", 0.3333, 1.0, 0.1615], ["Ga", 0.1667, 0.1667, 0.1615], ["Ga", 0.3333, 0.5, 0.1615], ["Ga", 0.5, 0.8333, 0.1615], ["Ga", 0.5, 0.3333, 0.1615], ["Ga", 0.6667, 0.6667, 0.1615], ["Ga", 0.8333, 1.0, 0.1615], ["Ga", 0.6667, 0.1667, 0.1615], ["Ga", 0.8333, 0.5, 0.1615], ["Ga", 0.0, 0.8333, 0.1615], ["Ga", 1.0, 0.3333, 0.1615], ["N", 0.0, 0.5, 0.1748], ["N", 0.1667, 0.8333, 0.1748], ["N", 0.0, 0.0, 0.1748], ["N", 0.1667, 0.3333, 0.1748], ["N", 0.3333, 0.6667, 0.1748], ["N", 0.3333, 0.1667, 0.1748], ["N", 0.5, 0.5, 0.1748], ["N", 0.6667, 0.8333, 0.1748], ["N", 0.5, 0.0, 0.1748], ["N", 0.6667, 0.3333, 0.1748], ["N", 0.8333, 0.6667, 0.1748], ["N", 0.8333, 0.1667, 0.1748], ["Ga", 0.0, 0.5, 0.2154], ["Ga", 0.1667, 0.8333, 0.2154], ["Ga", 0.0, 0.0, 0.2154], ["Ga", 0.1667, 0.3333, 0.2154], ["Ga", 0.3333, 0.6667, 0.2154], ["Ga", 0.3333, 0.1667, 0.2154], ["Ga", 0.5, 0.5, 0.2154], ["Ga", 0.6667, 0.8333, 0.2154], ["Ga", 0.5, 0.0, 0.2154], ["Ga", 0.6667, 0.3333, 0.2154], ["Ga", 0.8333, 0.6667, 0.2154], ["Ga", 0.8333, 0.1667, 0.2154], ["N", 0.1667, 0.6667, 0.2286], ["N", 0.3333, 1.0, 0.2286], ["N", 0.1667, 0.1667, 0.2286], ["N", 0.3333, 0.5, 0.2286], ["N", 0.5, 0.8333, 0.2286], ["N", 0.5, 0.3333, 0.2286], ["N", 0.6667, 0.6667, 0.2286], ["N", 0.8333, 1.0, 0.2286], ["N", 0.6667, 0.1667, 0.2286], ["N", 0.8333, 0.5, 0.2286], ["N", 0.0, 0.8333, 0.2286], ["N", 1.0, 0.3333, 0.2286], ["H", 0.3333, 1.0, 0.2498], ["H", 0.1667, 0.1667, 0.2498], ["H", 0.3333, 0.5, 0.2498], ["H", 0.5, 0.8333, 0.2498], ["H", 0.6667, 0.6667, 0.2498], ["H", 0.6667, 0.1667, 0.2498], ["H", 0.8333, 0.5, 0.2498], ["H", 0.0, 0.8333, 0.2498], ["H", 1.0, 0.3333, 0.2498], ["O", 0.1699, 0.8582, 0.6226], ["Ho", 0.0233, 0.0965, 0.7101], ["O", 0.1153, 0.9581, 0.7287], ["O", 0.742, 0.9026, 0.8388], ["O", 0.9737, 0.1025, 0.7607], ["O", 0.1527, 0.8743, 0.8257], ["O", 0.8584, 0.7208, 0.8441], ["O", 0.3289, 0.6797, 0.6187], ["O", 0.8879, 0.6476, 0.7369], ["O", 0.1535, 0.8423, 0.9588], ["O", 0.0744, 0.3329, 0.7154], ["O", 0.7702, 0.4992, 0.9187], ["O", 0.0529, 0.0999, 0.8216], ["Ho", 0.1043, 0.9766, 0.9271], ["O", 0.2041, 0.3512, 0.9617], ["Ho", 0.135, 0.3365, 0.8285], ["O", 0.919, 0.5628, 0.8015], ["O", 0.8299, 0.6685, 0.6208], ["Ho", 0.8517, 0.2941, 0.7016], ["O", 0.3162, 0.5876, 0.6742], ["O", 0.1921, 0.2053, 0.9167], ["Ta", 0.3581, 0.3241, 0.9371], ["O", 0.3724, 0.0795, 0.8531], ["O", 0.3303, 0.1624, 0.6213], ["Ho", 0.1292, 0.0421, 0.77], ["Ho", 0.7852, 0.3141, 0.8236], ["Ho", 0.5337, 0.1747, 0.6485], ["O", 0.931, 0.7827, 0.9099], ["O", 0.8282, 0.0899, 0.6974], ["O", 0.3518, 0.7222, 0.9645], ["O", 0.0035, 0.4731, 0.6752], ["Ho", 0.2335, 0.5454, 0.9402], ["Ho", 0.5251, 0.7534, 0.8333], ["O", 0.8523, 0.8658, 0.7133], ["Ho", 0.0675, 0.339, 0.761], ["O", 0.8669, 0.355, 0.7462], ["O", 0.2854, 0.2799, 0.8509], ["Ta", 0.3694, 0.7538, 0.7638], ["O", 0.9389, 0.8477, 0.7885], ["Ho", 0.8396, 0.5021, 0.6477], ["O", 0.6528, 0.6531, 0.8876], ["Ho", 0.4351, 0.4729, 0.8762], ["O", 0.6847, 0.3299, 0.8626], ["Ho", 0.6754, 0.6347, 0.9351], ["O", 0.9815, 0.3735, 0.854], ["O", 0.0194, 0.9977, 0.6198], ["Ta", 0.9686, 0.7432, 0.8141], ["Ho", 0.9694, 0.6305, 0.9371], ["O", 0.5447, 0.0025, 0.9076], ["Ho", 0.1706, 0.5659, 0.7055], ["O", 0.5076, 0.4692, 0.9627], ["Ho", 0.2322, 0.8484, 0.8704], ["O", 0.216, 0.5822, 0.7535], ["O", 0.8793, 0.6845, 0.6766], ["Ho", 0.6586, 0.8883, 0.7045], ["O", 0.2918, 0.9897, 0.9068], ["O", 0.6614, 0.8049, 0.9599], ["O", 0.016, 0.0383, 0.9614], ["O", 0.2465, 0.2353, 0.7402], ["Ho", 0.8357, 0.8278, 0.6466], ["O", 0.3841, 0.5024, 0.9189], ["O", 0.4564, 0.1505, 0.7297], ["O", 0.4986, 0.5123, 0.6216], ["Ho", 0.774, 0.4655, 0.7632], ["Ho", 0.0069, 0.2045, 0.9346], ["O", 0.0932, 0.9837, 0.8701], ["Ho", 0.1541, 0.4999, 0.6392], ["O", 0.52, 0.9581, 0.6798], ["O", 0.6695, 0.3409, 0.6203], ["O", 0.9881, 0.5067, 0.6178], ["O", 0.0544, 0.4024, 0.9106], ["Ho", 0.8365, 0.0419, 0.8018], ["O", 0.9481, 0.2716, 0.8023], ["Ta", 0.2051, 0.0921, 0.8403], ["O", 0.4515, 0.3719, 0.6926], ["Ho", 0.4531, 0.3856, 0.8003], ["O", 0.6612, 0.0903, 0.8118], ["O", 0.7029, 0.3151, 0.6758], ["O", 0.5311, 0.0182, 0.9639], ["O", 0.3913, 0.8438, 0.8426], ["Ta", 0.9708, 0.779, 0.7099], ["Ho", 0.4709, 0.5286, 0.6626], ["Ta", 0.1803, 0.0105, 0.6409], ["O", 0.0262, 0.6289, 0.8696], ["O", 0.6242, 0.7514, 0.6705], ["Ho", 0.517, 0.1664, 0.8893], ["O", 0.8372, 0.6629, 0.9646], ["Ho", 0.3502, 0.9519, 0.7057], ["O", 0.5058, 0.5438, 0.833], ["Ta", 0.4275, 0.3004, 0.7279], ["O", 0.5208, 0.017, 0.6199], ["O", 0.8348, 0.167, 0.9617], ["Ta", 0.1021, 0.5112, 0.8786], ["Ho", 0.7876, 0.5475, 0.8766], ["O", 0.0499, 0.9793, 0.6719], ["O", 0.6921, 0.8661, 0.6196], ["O", 0.1555, 0.3314, 0.6209], ["Ho", 0.8509, 0.8786, 0.8759], ["O", 0.4586, 0.8283, 0.7304], ["O", 0.8626, 0.0212, 0.9095], ["Ho", 0.5054, 0.8369, 0.6415], ["O", 0.3202, 0.0502, 0.6698], ["O", 0.4997, 0.7578, 0.7885], ["Ho", 0.357, 0.8903, 0.9373], ["O", 0.2502, 0.3854, 0.7916], ["O", 0.3392, 0.1772, 0.9611], ["Ho", 0.4383, 0.0178, 0.8131], ["O", 0.2186, 0.6877, 0.9071], ["O", 0.4727, 0.3281, 0.9069], ["O", 0.2642, 0.5272, 0.8616], ["O", 0.3101, 0.1381, 0.8026], ["O", 0.5458, 0.4313, 0.7546], ["O", 0.1465, 0.7569, 0.7053], ["Ho", 0.6838, 0.9883, 0.9374], ["O", 0.0378, 0.512, 0.9627], ["O", 0.6369, 0.3504, 0.7999], ["O", 0.3208, 0.88, 0.7766]]}, "structure_after_r2scan": {"lattice_angstrom": [[9.567, 5.524, 0.0], [-9.567, 5.524, 0.0], [0.0, 0.0, 48.238]], "sites_fractional": [["Ga", 0.9926, 0.5002, 0.5806], ["Ga", 0.1629, 0.8318, 0.5828], ["Ga", 0.0002, 0.9985, 0.5817], ["Ga", 0.1659, 0.3309, 0.5833], ["Ga", 0.3292, 0.6639, 0.5814], ["Ga", 0.3316, 0.1677, 0.5823], ["Ga", 0.4968, 0.5009, 0.5846], ["Ga", 0.6681, 0.8336, 0.5822], ["Ga", 0.4993, 0.0003, 0.5822], ["Ga", 0.6636, 0.3357, 0.5827], ["Ga", 0.8286, 0.6641, 0.5833], ["Ga", 0.8331, 0.1678, 0.5749], ["N", 0.1633, 0.6673, 0.5686], ["N", 0.3316, 0.9994, 0.5693], ["N", 0.1654, 0.1655, 0.5687], ["N", 0.3304, 0.4983, 0.5687], ["N", 0.4993, 0.8333, 0.569], ["N", 0.4963, 0.3335, 0.5692], ["N", 0.6639, 0.666, 0.569], ["N", 0.8349, 0.0009, 0.5681], ["N", 0.665, 0.1678, 0.5684], ["N", 0.8272, 0.4994, 0.5679], ["N", 0.9969, 0.8302, 0.5687], ["N", 0.0, 0.3351, 0.568], ["Ga", 0.1667, 0.6676, 0.5281], ["Ga", 0.3325, 0.9998, 0.5285], ["Ga", 0.1669, 0.167, 0.5283], ["Ga", 0.3337, 0.4997, 0.5286], ["Ga", 0.4999, 0.8331, 0.5284], ["Ga", 0.4992, 0.334, 0.5287], ["Ga", 0.666, 0.6656, 0.5287], ["Ga", 0.8336, 0.9983, 0.5272], ["Ga", 0.6647, 0.1672, 0.5274], ["Ga", 0.8321, 0.5004, 0.528], ["Ga", 0.9993, 0.8319, 0.5284], ["Ga", 0.0023, 0.3354, 0.5273], ["N", 0.0, 0.5, 0.5145], ["N", 0.1667, 0.8333, 0.5145], ["N", 0.0, 0.0, 0.5145], ["N", 0.1667, 0.3333, 0.5145], ["N", 0.3333, 0.6667, 0.5145], ["N", 0.3333, 0.1667, 0.5145], ["N", 0.5, 0.5, 0.5145], ["N", 0.6667, 0.8333, 0.5145], ["N", 0.5, 0.0, 0.5145], ["N", 0.6667, 0.3333, 0.5145], ["N", 0.8333, 0.6667, 0.5145], ["N", 0.8333, 0.1667, 0.5145], ["Ga", 0.0, 0.5, 0.474], ["Ga", 0.1667, 0.8333, 0.474], ["Ga", 0.0, 0.0, 0.474], ["Ga", 0.1667, 0.3333, 0.474], ["Ga", 0.3333, 0.6667, 0.474], ["Ga", 0.3333, 0.1667, 0.474], ["Ga", 0.5, 0.5, 0.474], ["Ga", 0.6667, 0.8333, 0.474], ["Ga", 0.5, 0.0, 0.474], ["Ga", 0.6667, 0.3333, 0.474], ["Ga", 0.8333, 0.6667, 0.474], ["Ga", 0.8333, 0.1667, 0.474], ["N", 0.1667, 0.6667, 0.4607], ["N", 0.3333, 1.0, 0.4607], ["N", 0.1667, 0.1667, 0.4607], ["N", 0.3333, 0.5, 0.4607], ["N", 0.5, 0.8333, 0.4607], ["N", 0.5, 0.3333, 0.4607], ["N", 0.6667, 0.6667, 0.4607], ["N", 0.8333, 1.0, 0.4607], ["N", 0.6667, 0.1667, 0.4607], ["N", 0.8333, 0.5, 0.4607], ["N", 0.0, 0.8333, 0.4607], ["N", 1.0, 0.3333, 0.4607], ["Ga", 0.1667, 0.6667, 0.4201], ["Ga", 0.3333, 1.0, 0.4201], ["Ga", 0.1667, 0.1667, 0.4201], ["Ga", 0.3333, 0.5, 0.4201], ["Ga", 0.5, 0.8333, 0.4201], ["Ga", 0.5, 0.3333, 0.4201], ["Ga", 0.6667, 0.6667, 0.4201], ["Ga", 0.8333, 1.0, 0.4201], ["Ga", 0.6667, 0.1667, 0.4201], ["Ga", 0.8333, 0.5, 0.4201], ["Ga", 0.0, 0.8333, 0.4201], ["Ga", 1.0, 0.3333, 0.4201], ["N", 0.0, 0.5, 0.4069], ["N", 0.1667, 0.8333, 0.4069], ["N", 0.0, 0.0, 0.4069], ["N", 0.1667, 0.3333, 0.4069], ["N", 0.3333, 0.6667, 0.4069], ["N", 0.3333, 0.1667, 0.4069], ["N", 0.5, 0.5, 0.4069], ["N", 0.6667, 0.8333, 0.4069], ["N", 0.5, 0.0, 0.4069], ["N", 0.6667, 0.3333, 0.4069], ["N", 0.8333, 0.6667, 0.4069], ["N", 0.8333, 0.1667, 0.4069], ["Ga", 0.0, 0.5, 0.3663], ["Ga", 0.1667, 0.8333, 0.3663], ["Ga", 0.0, 0.0, 0.3663], ["Ga", 0.1667, 0.3333, 0.3663], ["Ga", 0.3333, 0.6667, 0.3663], ["Ga", 0.3333, 0.1667, 0.3663], ["Ga", 0.5, 0.5, 0.3663], ["Ga", 0.6667, 0.8333, 0.3663], ["Ga", 0.5, 0.0, 0.3663], ["Ga", 0.6667, 0.3333, 0.3663], ["Ga", 0.8333, 0.6667, 0.3663], ["Ga", 0.8333, 0.1667, 0.3663], ["N", 0.1667, 0.6667, 0.353], ["N", 0.3333, 1.0, 0.353], ["N", 0.1667, 0.1667, 0.353], ["N", 0.3333, 0.5, 0.353], ["N", 0.5, 0.8333, 0.353], ["N", 0.5, 0.3333, 0.353], ["N", 0.6667, 0.6667, 0.353], ["N", 0.8333, 1.0, 0.353], ["N", 0.6667, 0.1667, 0.353], ["N", 0.8333, 0.5, 0.353], ["N", 0.0, 0.8333, 0.353], ["N", 1.0, 0.3333, 0.353], ["H", 0.3333, 1.0, 0.3319], ["H", 0.1667, 0.1667, 0.3319], ["H", 0.3333, 0.5, 0.3319], ["H", 0.5, 0.8333, 0.3319], ["H", 0.6667, 0.6667, 0.3319], ["H", 0.6667, 0.1667, 0.3319], ["H", 0.8333, 0.5, 0.3319], ["H", 0.0, 0.8333, 0.3319], ["H", 1.0, 0.3333, 0.3319], ["Ga", 0.0053, 0.497, 1.0], ["Ga", 0.1605, 0.8299, 0.9974], ["Ga", 0.9988, 0.9997, 0.9981], ["Ga", 0.1698, 0.3301, 0.9999], ["Ga", 0.3373, 0.6738, 0.0003], ["Ga", 0.3316, 0.1607, 0.9993], ["Ga", 0.4994, 0.4954, 0.999], ["Ga", 0.6653, 0.825, 0.9978], ["Ga", 0.5013, 0.9977, 0.0001], ["Ga", 0.668, 0.3324, 0.0069], ["Ga", 0.8333, 0.6651, 0.0014], ["Ga", 0.8325, 0.1622, 0.999], ["N", 0.1669, 0.6686, 0.0132], ["N", 0.3307, 0.9946, 0.0122], ["N", 0.1682, 0.1644, 0.0132], ["N", 0.335, 0.5014, 0.0123], ["N", 0.5056, 0.8339, 0.0137], ["N", 0.4984, 0.3288, 0.0134], ["N", 0.6636, 0.6603, 0.0133], ["N", 0.8302, 0.9944, 0.0125], ["N", 0.6683, 0.1655, 0.0137], ["N", 0.8375, 0.4977, 0.0138], ["N", 0.9999, 0.8341, 0.0129], ["N", 0.0011, 0.328, 0.0128], ["Ga", 0.1671, 0.668, 0.0534], ["Ga", 0.3322, 0.9985, 0.053], ["Ga", 0.1662, 0.166, 0.0534], ["Ga", 0.3334, 0.5005, 0.0532], ["Ga", 0.5014, 0.8332, 0.0536], ["Ga", 0.4978, 0.3328, 0.0544], ["Ga", 0.6658, 0.6665, 0.0535], ["Ga", 0.8328, 0.9984, 0.0529], ["Ga", 0.6671, 0.1646, 0.0545], ["Ga", 0.8357, 0.5014, 0.0546], ["Ga", 0.0012, 0.8348, 0.0533], ["Ga", 0.0002, 0.3323, 0.0534], ["N", 0.0, 0.5, 0.0671], ["N", 0.1667, 0.8333, 0.0671], ["N", 0.0, 0.0, 0.0671], ["N", 0.1667, 0.3333, 0.0671], ["N", 0.3333, 0.6667, 0.0671], ["N", 0.3333, 0.1667, 0.0671], ["N", 0.5, 0.5, 0.0671], ["N", 0.6667, 0.8333, 0.0671], ["N", 0.5, 0.0, 0.0671], ["N", 0.6667, 0.3333, 0.0671], ["N", 0.8333, 0.6667, 0.0671], ["N", 0.8333, 0.1667, 0.0671], ["Ga", 0.0, 0.5, 0.1077], ["Ga", 0.1667, 0.8333, 0.1077], ["Ga", 0.0, 0.0, 0.1077], ["Ga", 0.1667, 0.3333, 0.1077], ["Ga", 0.3333, 0.6667, 0.1077], ["Ga", 0.3333, 0.1667, 0.1077], ["Ga", 0.5, 0.5, 0.1077], ["Ga", 0.6667, 0.8333, 0.1077], ["Ga", 0.5, 0.0, 0.1077], ["Ga", 0.6667, 0.3333, 0.1077], ["Ga", 0.8333, 0.6667, 0.1077], ["Ga", 0.8333, 0.1667, 0.1077], ["N", 0.1667, 0.6667, 0.121], ["N", 0.3333, 1.0, 0.121], ["N", 0.1667, 0.1667, 0.121], ["N", 0.3333, 0.5, 0.121], ["N", 0.5, 0.8333, 0.121], ["N", 0.5, 0.3333, 0.121], ["N", 0.6667, 0.6667, 0.121], ["N", 0.8333, 1.0, 0.121], ["N", 0.6667, 0.1667, 0.121], ["N", 0.8333, 0.5, 0.121], ["N", 0.0, 0.8333, 0.121], ["N", 1.0, 0.3333, 0.121], ["Ga", 0.1667, 0.6667, 0.1615], ["Ga", 0.3333, 1.0, 0.1615], ["Ga", 0.1667, 0.1667, 0.1615], ["Ga", 0.3333, 0.5, 0.1615], ["Ga", 0.5, 0.8333, 0.1615], ["Ga", 0.5, 0.3333, 0.1615], ["Ga", 0.6667, 0.6667, 0.1615], ["Ga", 0.8333, 1.0, 0.1615], ["Ga", 0.6667, 0.1667, 0.1615], ["Ga", 0.8333, 0.5, 0.1615], ["Ga", 0.0, 0.8333, 0.1615], ["Ga", 1.0, 0.3333, 0.1615], ["N", 0.0, 0.5, 0.1748], ["N", 0.1667, 0.8333, 0.1748], ["N", 0.0, 0.0, 0.1748], ["N", 0.1667, 0.3333, 0.1748], ["N", 0.3333, 0.6667, 0.1748], ["N", 0.3333, 0.1667, 0.1748], ["N", 0.5, 0.5, 0.1748], ["N", 0.6667, 0.8333, 0.1748], ["N", 0.5, 0.0, 0.1748], ["N", 0.6667, 0.3333, 0.1748], ["N", 0.8333, 0.6667, 0.1748], ["N", 0.8333, 0.1667, 0.1748], ["Ga", 0.0, 0.5, 0.2154], ["Ga", 0.1667, 0.8333, 0.2154], ["Ga", 0.0, 0.0, 0.2154], ["Ga", 0.1667, 0.3333, 0.2154], ["Ga", 0.3333, 0.6667, 0.2154], ["Ga", 0.3333, 0.1667, 0.2154], ["Ga", 0.5, 0.5, 0.2154], ["Ga", 0.6667, 0.8333, 0.2154], ["Ga", 0.5, 0.0, 0.2154], ["Ga", 0.6667, 0.3333, 0.2154], ["Ga", 0.8333, 0.6667, 0.2154], ["Ga", 0.8333, 0.1667, 0.2154], ["N", 0.1667, 0.6667, 0.2286], ["N", 0.3333, 1.0, 0.2286], ["N", 0.1667, 0.1667, 0.2286], ["N", 0.3333, 0.5, 0.2286], ["N", 0.5, 0.8333, 0.2286], ["N", 0.5, 0.3333, 0.2286], ["N", 0.6667, 0.6667, 0.2286], ["N", 0.8333, 1.0, 0.2286], ["N", 0.6667, 0.1667, 0.2286], ["N", 0.8333, 0.5, 0.2286], ["N", 0.0, 0.8333, 0.2286], ["N", 1.0, 0.3333, 0.2286], ["H", 0.3333, 1.0, 0.2498], ["H", 0.1667, 0.1667, 0.2498], ["H", 0.3333, 0.5, 0.2498], ["H", 0.5, 0.8333, 0.2498], ["H", 0.6667, 0.6667, 0.2498], ["H", 0.6667, 0.1667, 0.2498], ["H", 0.8333, 0.5, 0.2498], ["H", 0.0, 0.8333, 0.2498], ["H", 1.0, 0.3333, 0.2498], ["O", 0.1591, 0.8491, 0.6221], ["Ho", 0.9902, 0.0608, 0.711], ["O", 0.0708, 0.9166, 0.7311], ["O", 0.7149, 0.8697, 0.8386], ["O", 0.9384, 0.0704, 0.7609], ["O", 0.1208, 0.8386, 0.8267], ["O", 0.829, 0.6906, 0.8447], ["O", 0.3188, 0.667, 0.6196], ["O", 0.8455, 0.6014, 0.7374], ["O", 0.1427, 0.829, 0.9581], ["O", 0.0419, 0.3018, 0.7163], ["O", 0.757, 0.4812, 0.9188], ["O", 0.0244, 0.0683, 0.8216], ["Ho", 0.0879, 0.955, 0.9262], ["O", 0.1888, 0.3344, 0.9609], ["Ho", 0.1056, 0.3013, 0.8285], ["O", 0.8725, 0.5209, 0.802], ["O", 0.8219, 0.6568, 0.6212], ["Ho", 0.8265, 0.2639, 0.7016], ["O", 0.2899, 0.5523, 0.6759], ["O", 0.1762, 0.1818, 0.9165], ["Ta", 0.3432, 0.3092, 0.9363], ["O", 0.3458, 0.0466, 0.8525], ["O", 0.3179, 0.1513, 0.6217], ["Ho", 0.0938, 0.0137, 0.771], ["Ho", 0.7527, 0.2777, 0.824], ["Ho", 0.5162, 0.1629, 0.6479], ["O", 0.9054, 0.7631, 0.911], ["O", 0.7974, 0.0579, 0.6979], ["O", 0.3413, 0.7029, 0.9627], ["O", 0.9821, 0.4457, 0.6753], ["Ho", 0.2128, 0.5245, 0.9394], ["Ho", 0.4992, 0.724, 0.832], ["O", 0.8207, 0.8311, 0.7119], ["Ho", 0.0285, 0.3052, 0.7615], ["O", 0.8299, 0.3159, 0.7463], ["O", 0.2627, 0.2495, 0.8493], ["Ta", 0.3398, 0.7202, 0.764], ["O", 0.9105, 0.814, 0.7894], ["Ho", 0.8255, 0.4835, 0.648], ["O", 0.6314, 0.6238, 0.8874], ["Ho", 0.4106, 0.4447, 0.8751], ["O", 0.6562, 0.3007, 0.8625], ["Ho", 0.6718, 0.6263, 0.9348], ["O", 0.9509, 0.3387, 0.8543], ["O", 0.0056, 0.9836, 0.6198], ["Ta", 0.9366, 0.7068, 0.8148], ["Ho", 0.9558, 0.6136, 0.9364], ["O", 0.525, 0.9803, 0.907], ["Ho", 0.1434, 0.5327, 0.7064], ["O", 0.4952, 0.4631, 0.9609], ["Ho", 0.2096, 0.8154, 0.8694], ["O", 0.182, 0.5484, 0.7547], ["O", 0.86, 0.6611, 0.6767], ["Ho", 0.6289, 0.8553, 0.7047], ["O", 0.2698, 0.9613, 0.9054], ["O", 0.6552, 0.7958, 0.9594], ["O", 0.0055, 0.0204, 0.9607], ["O", 0.2113, 0.1908, 0.7378], ["Ho", 0.8224, 0.8109, 0.6477], ["O", 0.3547, 0.4764, 0.9167], ["O", 0.4292, 0.1165, 0.7269], ["O", 0.4878, 0.5031, 0.6218], ["Ho", 0.7324, 0.4195, 0.764], ["Ho", 0.9913, 0.1801, 0.9342], ["O", 0.0654, 0.9547, 0.8706], ["Ho", 0.141, 0.4871, 0.6399], ["O", 0.4951, 0.9215, 0.6801], ["O", 0.6557, 0.3288, 0.6203], ["O", 0.9765, 0.4934, 0.6181], ["O", 0.0308, 0.3754, 0.9108], ["Ho", 0.8086, 0.0112, 0.8025], ["O", 0.9174, 0.2393, 0.8031], ["Ta", 0.177, 0.0581, 0.8402], ["O", 0.4294, 0.3488, 0.6926], ["Ho", 0.4166, 0.3438, 0.8008], ["O", 0.6346, 0.0557, 0.8122], ["O", 0.6856, 0.293, 0.675], ["O", 0.5138, 0.0011, 0.9629], ["O", 0.3639, 0.8124, 0.8409], ["Ta", 0.9383, 0.7402, 0.712], ["Ho", 0.4512, 0.5086, 0.663], ["Ta", 0.1661, 0.9979, 0.6411], ["O", 0.9987, 0.5981, 0.8687], ["O", 0.6038, 0.7291, 0.6694], ["Ho", 0.4877, 0.1373, 0.8886], ["O", 0.8263, 0.6441, 0.9645], ["Ho", 0.3274, 0.9174, 0.7043], ["O", 0.4752, 0.5121, 0.8317], ["Ta", 0.3954, 0.2634, 0.7269], ["O", 0.5143, 0.0082, 0.6203], ["O", 0.8223, 0.1503, 0.9611], ["Ta", 0.0734, 0.4785, 0.8782], ["Ho", 0.7602, 0.5165, 0.8767], ["O", 0.0332, 0.9669, 0.6717], ["O", 0.688, 0.8572, 0.6197], ["O", 0.1466, 0.3251, 0.6204], ["Ho", 0.8255, 0.8505, 0.8761], ["O", 0.4243, 0.7878, 0.7299], ["O", 0.8422, 0.0008, 0.9089], ["Ho", 0.5003, 0.8259, 0.6406], ["O", 0.3046, 0.0265, 0.6694], ["O", 0.4729, 0.7226, 0.7877], ["Ho", 0.3411, 0.8691, 0.9366], ["O", 0.2121, 0.3366, 0.7907], ["O", 0.3335, 0.1693, 0.9609], ["Ho", 0.4151, 0.9942, 0.8121], ["O", 0.1931, 0.662, 0.9063], ["O", 0.453, 0.3069, 0.9054], ["O", 0.2336, 0.4922, 0.8607], ["O", 0.2755, 0.1001, 0.8023], ["O", 0.5073, 0.3857, 0.7554], ["O", 0.1175, 0.7251, 0.7065], ["Ho", 0.6681, 0.9738, 0.9372], ["O", 0.026, 0.501, 0.9625], ["O", 0.5897, 0.2898, 0.8001], ["O", 0.3005, 0.8531, 0.7766]]}, "definitions": "The barrier for holes is the channel's valence edge less the insulator's, and that for electrons is the insulator's conduction edge less the channel's. By our own rule, the glass's valence edge passes over one filled level for every 20 anions, which in oxides usually puts it 0.2 to 0.7 eV under the highest, and with nitrogen can put it further. Its conduction edge passes over up to as many empty levels that are spread over fewer than ten atoms.", "notes_on_the_results": {"known_limit": "Against 12 measured cases on GaN and SiC, ten of this method's conduction edges were within about 0.8 eV, as often high as low. MgO's was about 3 eV too low, and that of an oxide of Al and Ti 1.5 eV too high. So a change in the barrier for electrons between insulators was no better than predicting none. Where our DFT code holds a lanthanide's 4f shell in the core, it uses pslibrary's PAW files with an added f projector. That projector was set by agreement with VASP, so a repeat in VASP isn't wholly independent. "}, "run_times": ["r²SCAN and HSE06 on the channel's crystal in our DFT code (4 atoms): 11 s on 16 vCPUs (Intel Xeon).", "melt, quench and vibrations of the glass with PET-MAD, 6 runs (97 atoms): 1,754 to 2,064 s each on 4 vCPUs (AMD EPYC).", "r²SCAN relaxation of the glass in our DFT code, 6 runs (97 atoms): 87 to 272 s each on 16 vCPUs (AMD EPYC).", "levels of the glass in our DFT code, once with HSE06 and twice with dielectric-dependent PBE0, 6 runs (97 atoms): 202 to 281 s each on 16 vCPUs (AMD EPYC).", "melt and quench of the insulator on the channel with PET-MAD, 10 runs (285 atoms): 1,147 to 1,678 s each on 16 vCPUs (AMD EPYC).", "r²SCAN relaxation of the stack in our DFT code, 10 runs (375 atoms): 529 to 1,719 s each on 16 vCPUs (AMD EPYC, Intel Xeon)."]}